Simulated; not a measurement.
{"formula": "Be(NO3)2·4H2O", "space_group": "I-42d", "property": "band gap", "method": {"name": "HSE06, without phonons or spin–orbit coupling, but for the values that name the coupling", "program": "dft", "known_error": "In our tests on crystals of molecules or rare-gas atoms, HSE06's gap was 2 to 4.6 eV narrower than our G₀W₀'s and 3.8 narrower than one measured band gap, though 0.3 above one edge of absorption."}, "notes": ["The nitrate ion also absorbs light near 4.1 eV, by an excitation within the ion, which a band gap leaves out (in water at 303 nm: Holliman et al., 2017, Sci. Rep. 7, 11105).", "HSE06's band edges were sought on its k-mesh, at points where the ground state's bands lie at or near their edges, and where its own levels pointed to a narrower gap. So a place that symmetry doesn't fix is usually taken from those bands, and is only rough.", "Coordinates of k are in the reciprocal axes of the conventional cell."], "structure": {"cell": {"a": 11.51, "c": 6.045}, "sites": [["N", "8d", 0.3063, 0.25, 0.125], ["H", "16e", 0.0166, 0.1401, 0.7343], ["H", "16e", 0.1127, 0.6449, 0.406], ["Be", "4a", 0, 0, 0], ["O", "8d", 0.196, 0.25, 0.125], ["O", "16e", 0.0336, 0.6124, 0.3954], ["O", "16e", 0.1414, 0.1578, 0.5848]], "relaxed_in": "r²SCAN+rVV10", "starting_structure": "a calculated one from the Materials Project"}, "values": {"band_gap_eV": 5.68, "gap_type": "indirect", "valence_top_at": "Γ", "conduction_bottom_at": "near k = (0, 0, 0.55)", "least_direct_gap_eV": 5.73, "least_direct_gap_at": "near k = (0, 0, 0.47)", "band_gap_with_spin_orbit_eV": 5.68}, "ground_state": {"method": "r²SCAN+rVV10", "program": "dft", "energy_above_hull_meV_per_atom": 0, "band_gap_eV": 4.16, "magnetic_order": "none"}, "notes_on_the_results": {"notes": ["Spin–orbit coupling doesn't change the gap in r²SCAN on this structure, and so is taken not to change HSE06's."]}, "run_times": {"this_property": ["HSE06 single point with band energies (42 atoms, 3×3×3 k-mesh, bands at 6 k-points): 44 s on 16 vCPUs (AMD EPYC).", "r²SCAN single point (42 atoms, 24 k-points): 14 s on 4 vCPUs (AMD EPYC).", "r²SCAN single point (42 atoms, 96 k-points): 9 s on 16 vCPUs (AMD EPYC).", "r²SCAN single point with band energies, 3 runs (42 atoms, 24 k-points): from 8 s (bands at 11 k-points) to 14 s (bands at 34 k-points) on 16 vCPUs, summing to 31 s.", "r²SCAN+SOC single point with band energies (42 atoms, 24 k-points, with a search for the band edges over many further k-points): 59 s on 16 vCPUs (AMD EPYC).", "Together these used 39 vCPU-minutes.", "Of these, the runs added for a study of the band edges with spin–orbit coupling (methods run: r²SCAN, r²SCAN+SOC) used 27 vCPU-minutes.", "A calculation may also rest on runs that weren't added for it."]}}